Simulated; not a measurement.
{"film": "amorphous SrTiO₃", "guest": "Be", "charge": "+2", "method": "Plane-wave PAW DFT in our DFT code, at Γ, in fixed periodic cells with one added atom of the guest. Many starts were proposed by a learned potential, and r²SCAN found every structure here, with a cutoff of 330 eV, coarse grids and a held total spin. Energies are single points at those structures, with a free spin and the program's search for lower electronic states, in r²SCAN, r²SCAN+rVV10 and PBEsol at 570 eV, and in HSE06 and DD-PBE0 at 510 eV. (The cutoffs are smooth, and the program's warnings quote their upper ends, 10% higher.) Another method may prefer another site, spin or path than r²SCAN's. DD-PBE0 is PBE0 with 1/ε∞ of exact exchange, here 0.26. A full shell with a wide gap was tested for a magnetic state only in r²SCAN. There is no spin–orbit coupling, and no thermal or zero-point term. A cell's highest filled and lowest empty Kohn–Sham levels are given where they lie at the guest, shifted for its images, which can put them outside the gap.", "cells": "The film is modelled by 6 periodic cells, with no surface, which were chosen from 8 for a low energy and a wide gap. First the learned potential PET-MAD-S 1.6 quenched them from the melt at a median rate of about 60 K/ps, with springs to keep hot anions from pairing. r²SCAN, in an earlier build of our DFT code, then aged each by keeping whichever of over 100 local disturbances lowered it, and r²SCAN+rVV10 relaxed it to zero stress. This record uses 2 of them.", "check_against_measurements": "This film and charge haven't been checked. In the method's main check, which it missed, singly charged ions' barriers in SiO₂ and As₂Se₃ were about a quarter too low. Six looser comparisons were from 56% too low to 31% too high, and four disputed or doubtful measurements were missed by factors of 2 to 9.", "known_errors": "Cells' barriers scatter by a median 21% of their mean. A missed chain leaves a barrier too high, and a missed site too low. Searched twice as hard from another seed, 11 barriers under 2.8 eV moved by a mean of 7% (37% at worst). Higher ones are usually too high: 11 moved by a mean of 12% (39% at worst), mostly downwards. The RPA, at r²SCAN's structures, differed from 113 full shells' barriers by a mean of 4%, and VASP's r²SCAN from 14 barriers by 1%. In cells four times as large, 9 barriers at charge +1 moved by a mean of 1.4%, and 3 other saddles weren't found again. Real films have rarer and deeper traps, and other defects, than a few small cells do.", "film_alone": {"atoms_in_a_cell": {"O": 63, "Sr": 21, "Ti": 21}, "density_g_per_cm3": 4.22, "r²SCAN_permittivity_at_Γ_as_a_median_of_three_cells": {"static": 15.32, "optical": 3.8}, "gap_at_Γ_eV": {"r²SCAN": 3.57, "r²SCAN+rVV10": 3.56, "PBEsol": 3.17, "HSE06": 4.8, "DD-PBE0": 5.67}}, "definitions": "A cell's barrier is the highest top on the lowest chain of hops found that takes the guest from its lowest site to a site at least 10 Å away, and counts from the lowest site. The search, in r²SCAN, pulled the guest from the low sites in many directions, ran elastic bands between some of them, converged the saddles that mattered, and relaxed to both sides of each. The other methods were run only at the first site and r²SCAN's one or two highest tops, so they can miss their own highest. It's that atom's own barrier, with no field and no other defect. The charge is the whole cell's, and the barrier has no correction for its images. The film's strain energy is that of its atoms as they stand, with the guest taken away, over the untouched film. Its lasting change compares the last site with the first, each emptied and relaxed. Two of the film's atoms count as bonded up to 0.33 Å over their covalent radii's sum, unless both are Si, Ge, B or P and they share two or more N, O or C neighbours. A bond is listed as broken or made only if their distance also changes by over 0.5 Å, and a metal's contacts with metals, Si or Ge aren't listed.", "this_charge's_mean_energy_over_the_stablest_at_mid-gap_eV": {"r²SCAN": 0.0, "HSE06": 0.0}, "mean_barrier_eV": {"r²SCAN": 2.57, "r²SCAN+rVV10": 2.56, "PBEsol": 2.39, "HSE06": 2.63, "DD-PBE0": 2.64}, "methods_spread_percent_of_r²SCAN's": 10, "methods_agree_on_the_cells'_order": true, "rates": {"about": "log₁₀ of the rate a second of such a move, from each method's mean barrier, with an assumed prefactor of 10¹³ a second, no field, and the film and the charge unchanged. An error of 0.2 eV is 1.5 powers of ten at 400 °C.", "100 °C": {"r²SCAN": -21.7, "r²SCAN+rVV10": -21.6, "PBEsol": -19.3, "HSE06": -22.5, "DD-PBE0": -22.7, "r²SCAN's_slowest_and_fastest_cells": [-22.4, -21.1]}, "400 °C": {"r²SCAN": -6.2, "r²SCAN+rVV10": -6.2, "PBEsol": -4.9, "HSE06": -6.7, "DD-PBE0": -6.8, "r²SCAN's_slowest_and_fastest_cells": [-6.6, -5.9]}}, "by_cell": {"cell 1": {"search": "16 paths that a learned potential proposed, 163 pulls and 11 bands met 155 sites and 52 converged saddles, in 9,540 force calls, of which the last 3,909 gained little or nothing.", "barrier_eV": {"r²SCAN": 2.52, "r²SCAN+rVV10": 2.52, "PBEsol": 2.31, "HSE06": 2.54, "DD-PBE0": 2.55}, "r²SCAN": {"lowest_site": {"film's_bonds_changed": {"broken": {"Sr–O": 4, "Ti–O": 1}, "made": {"Sr–O": 2, "Ti–O": 1}}, "neighbours_Å": "O 1.60, O 1.65, O 1.66, O 1.68", "guest's_Bader_charge_e": 1.76, "cell's_moment_μB": 0, "film's_strain_energy_eV": 4.13, "atoms_within_3.6_Å_of_the_guest_xyz": "O -0.94 -0.04 -1.29; O -1.09 0.29 1.20; O 0.93 -1.37 0.16; O 1.26 1.10 -0.05; Ti 2.58 -0.75 0.76; Ti 0.62 2.66 -0.77; Sr 0.55 -1.74 -2.33; Sr -0.15 -1.48 2.59; Ti -1.72 1.98 1.55; O -1.00 2.90 -0.06; Ti -1.27 0.96 -2.78; O 2.19 -0.45 2.46; Sr -3.17 -0.97 -0.74; O 0.15 2.27 -2.54"}, "highest_top": {"distance_from_the_lowest_site_Å": 3.4, "film's_bonds_changed_since_then": {"broken": {"Sr–O": 5, "Ti–O": 1}, "made": {"Sr–O": 6, "Ti–O": 1}}, "neighbours_Å": "O 1.52, O 1.68, O 1.73, O 1.98, Ti 2.17, Sr 2.76", "guest's_Bader_charge_e": 1.74, "cell's_moment_μB": 0, "film's_strain_energy_eV": 4.52}, "hops": [{"top_eV": 2.52, "neighbours_at_the_top_Å": "O 1.52, O 1.68, O 1.73, O 1.98, Ti 2.17, Sr 2.76", "next_site_eV": 1.92, "neighbours_there_Å": "O 1.61, O 1.66, O 1.70, O 1.73, Sr 2.64, Sr 2.68", "guest_moves_Å": 4.0, "film's_largest_move_Å": 1.3, "lesser_sites_passed": 4}, {"top_eV": 2.19, "neighbours_at_the_top_Å": "O 1.58, O 1.59, O 1.64, O 2.19, Sr 2.65, Sr 2.74", "next_site_eV": 0.68, "neighbours_there_Å": "O 1.50, O 1.52, O 1.54, Sr 2.96", "guest_moves_Å": 2.3, "film's_largest_move_Å": 2.2, "lesser_sites_passed": 4}, {"top_eV": 2.12, "neighbours_at_the_top_Å": "O 1.47, O 1.50, Sr 2.73", "next_site_eV": 1.13, "neighbours_there_Å": "O 1.54, O 1.59, O 1.60", "guest_moves_Å": 3.0, "film's_largest_move_Å": 2.0, "lesser_sites_passed": 2}, {"top_eV": 1.66, "neighbours_at_the_top_Å": "O 1.54, O 1.58, O 1.65, Sr 2.71", "next_site_eV": 0.94, "neighbours_there_Å": "O 1.51, O 1.57, O 1.58", "guest_moves_Å": 1.8, "film's_largest_move_Å": 1.6, "lesser_sites_passed": 1}, {"top_eV": 1.92, "neighbours_at_the_top_Å": "O 1.42, O 1.45, Sr 3.50", "next_site_eV": 0.7, "neighbours_there_Å": "O 1.56, O 1.58, O 1.58", "guest_moves_Å": 2.1, "film's_largest_move_Å": 1.9, "lesser_sites_passed": 1}, {"top_eV": 1.71, "neighbours_at_the_top_Å": "O 1.59, O 1.63, O 1.75", "next_site_eV": 1.48, "neighbours_there_Å": "O 1.55, O 1.60, O 1.65", "guest_moves_Å": 1.6, "film's_largest_move_Å": 0.7}], "film's_bonds_changed_at_the_end": {"broken": {"Sr–O": 8, "Ti–O": 1}, "made": {"Sr–O": 10, "Ti–O": 1}}, "lasting_change_in_the_film_eV": -0.31}}, "cell 2": {"search": "8 paths that a learned potential proposed, 179 pulls and 10 bands met 151 sites and 42 converged saddles, in 8,203 force calls, of which the last 3,879 gained little or nothing.", "barrier_eV": {"r²SCAN+rVV10": 2.6, "PBEsol": 2.48, "HSE06": 2.72, "DD-PBE0": 2.73}, "r²SCAN": {"lowest_site": {"film's_bonds_changed": {"broken": {"Sr–O": 3}, "made": {"Sr–O": 1}}, "neighbours_Å": "O 1.51, O 1.54, O 1.56", "guest's_Bader_charge_e": 1.75, "cell's_moment_μB": 0, "film's_strain_energy_eV": 2.79, "atoms_within_3.6_Å_of_the_guest_xyz": "O 0.27 -0.52 -1.39; O -1.36 -0.23 0.67; O 1.17 0.30 0.99; Ti -0.14 0.10 2.43; O -0.85 2.21 1.54; Ti 0.80 0.53 -2.84; O 0.40 2.21 -2.16; Ti 0.86 -2.40 -1.81; Ti -2.48 1.36 1.39; Sr -2.23 -2.38 -0.26; O 0.16 -1.65 2.86; O 0.97 -3.24 -0.27; Sr 2.40 -2.04 1.34; Sr 3.31 0.78 -0.38"}, "highest_top": {"distance_from_the_lowest_site_Å": 3.4, "film's_bonds_changed_since_then": {"broken": {"Sr–O": 2}, "made": {"Sr–O": 1}}, "neighbours_Å": "O 1.46, O 1.47, Sr 2.59", "guest's_Bader_charge_e": 1.73, "cell's_moment_μB": 0, "film's_strain_energy_eV": 3.9}, "hops": [{"top_eV": 1.43, "neighbours_at_the_top_Å": "O 1.44, O 1.45", "next_site_eV": 0.67, "neighbours_there_Å": "O 1.52, O 1.55, O 1.57", "guest_moves_Å": 1.2, "film's_largest_move_Å": 1.4, "lesser_sites_passed": 1}, {"top_eV": 2.18, "neighbours_at_the_top_Å": "O 1.46, O 1.47, Sr 2.77", "next_site_eV": 0.89, "neighbours_there_Å": "O 1.48, O 1.56, O 1.58", "guest_moves_Å": 3.5, "film's_largest_move_Å": 1.3, "lesser_sites_passed": 2}, {"neighbours_at_the_top_Å": "O 1.46, O 1.47, Sr 2.59", "next_site_eV": 1.22, "neighbours_there_Å": "O 1.54, O 1.54, O 1.57", "guest_moves_Å": 3.2, "film's_largest_move_Å": 1.3, "lesser_sites_passed": 3}, {"top_eV": 2.04, "neighbours_at_the_top_Å": "O 1.56, O 1.58, O 1.59, Sr 2.68", "next_site_eV": 0.67, "neighbours_there_Å": "O 1.52, O 1.54, O 1.55", "guest_moves_Å": 8.1, "film's_largest_move_Å": 1.0, "lesser_sites_passed": 15}, {"top_eV": 2.5, "neighbours_at_the_top_Å": "O 1.54, O 1.60, O 1.72, O 1.97, Sr 2.70", "next_site_eV": 1.35, "neighbours_there_Å": "O 1.51, O 1.57, O 1.58, Sr 2.81, Sr 2.88", "guest_moves_Å": 5.7, "film's_largest_move_Å": 1.2, "lesser_sites_passed": 10}, {"top_eV": 2.43, "neighbours_at_the_top_Å": "O 1.44, O 1.47, Sr 2.79, Sr 3.26", "next_site_eV": 1.04, "neighbours_there_Å": "O 1.59, O 1.64, O 1.74, O 1.75", "guest_moves_Å": 2.1, "film's_largest_move_Å": 0.7, "lesser_sites_passed": 1}], "film's_bonds_changed_at_the_end": {"broken": {"Ti–O": 1}, "made": {"Sr–O": 1}}, "lasting_change_in_the_film_eV": 0.0}}}, "run_times": ["further relaxations at one charge, in r²SCAN at the searches' cutoff, in our DFT code, 2 runs (106 atoms): 67 to 101 s each on one H100.", "a stretch of the search for hops, in r²SCAN at the searches' cutoff, in our DFT code, 4 runs (106 atoms): 337 to 426 s each on one H100.", "searches for saddles and their ends with a learned potential, and not DFT, 4 runs (106 atoms): 532 to 731 s each on one shared H100.", "saddles from proposed paths, in r²SCAN at the searches' cutoff, in our DFT code, 2 runs (106 atoms): 139 to 248 s each on one H100.", "bands that could complete a lower chain, in r²SCAN at the searches' cutoff, in our DFT code, 2 runs (106 atoms): 46 to 50 s each on one H100.", "single points in r²SCAN, with the search for lower states, in our DFT code, 7 runs (105 to 106 atoms): 190 to 898 s each on 8 vCPUs (AMD EPYC 9755).", "single points in r²SCAN, then r²SCAN+rVV10, then PBEsol, with the search for lower states, in our DFT code, 5 runs (106 atoms): 178 to 225 s each on 8 vCPUs (AMD EPYC 9755).", "single points in HSE06, then DD-PBE0, with the search for lower states, in our DFT code, 5 runs (106 atoms): 16 to 27 s each on one H100.", "relaxations of the film with the guest taken out, in r²SCAN at the searches' cutoff, in our DFT code, 2 runs (105 atoms): 340 to 433 s each on 4 vCPUs (AMD EPYC 9755)."]}